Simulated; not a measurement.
{"formula": "YFeSi", "space_group": "P-62m", "property": "magnetic ground state among collinear orders", "method": {"name": "r²SCAN", "program": "dft", "known_error": "On metals of V to Ni other than oxides and halides in our tests, it told rightly whether a magnet has a net moment or is an antiferromagnet in 82 of 96, made strong magnets' net moments 14% too large on average, and gave moments to 13 of 22 that have no magnetic order. Its competing phases and elements may have used any of our builds. Put on one zero, their energies agreed within 0.13 meV per atom in nine of ten, but about one magnetic run in fifty ended in another state."}, "notes": ["The moments are spins alone, and a site's is that within a sphere whose radius is about 0.4 of its atom's shortest bond.", "r²SCAN puts the magnetic metals Cr, Fe and Co too low in energy beside many of their compounds, so one that has been made can seem unstable, most of all where that element is among its competing phases.", "Plain r²SCAN's moments in the antiferromagnetic metals that we tested were about right where the measured ones are large, but 1 to 2 μB too high where those are about 2 μB or less. Plain r²SCAN also gives moments, small or large, to many metals that have no magnetic order."], "caution": "Some of these results are doubtful; see the notes after them.", "structure": {"cell": {"a": 6.789, "c": 4.126}, "sites": [["Y", "3f", 0.4194, 0, 0], ["Fe", "3g", 0.7891, 0, 0.5], ["Si", "1a", 0, 0, 0], ["Si", "2d", "1/3", "2/3", 0.5]], "relaxed_in": "r²SCAN", "starting_structure": "a guess, made by putting other elements into a known structure and scaling its cell"}, "values": {"magnetic_order": "antiferromagnetic", "kind_of_order_is_decided_in_this_method": true, "net_moment_μB_per_formula_unit": 0.0, "site_moments_μB": {"Fe": [2.86, -2.86, 2.83, -2.83]}, "list_of_orders": [{"order": "spins opposed in none of the Fe–Fe pairs at 2.56 Å, none at 4.11 Å and 2/3 at 4.79 Å", "energy_meV_per_magnetic_atom": -7.7}, {"order": "the ground state's order (spins opposed in none of the Fe–Fe pairs at 2.56 Å, all at 4.11 Å and 2/3 at 4.79 Å)", "energy_meV_per_magnetic_atom": -3.0}, {"order": "parallel spins", "energy_meV_per_magnetic_atom": 0}, {"order": "spins opposed in none of the Fe–Fe pairs at 2.56 Å, half at 4.11 Å and none at 4.79 Å", "energy_meV_per_magnetic_atom": 23}]}, "ground_state": {"method": "r²SCAN", "program": "dft", "energy_above_hull_meV_per_atom": 95}, "notes_on_the_results": {"notes": ["By their coarse meshes of k-points, the list's energies can be several meV off.", "Another structure of this formula, one built by analogy with a form of TbFeSi, in space group P4/nmm, lies 40 meV per atom below the crystal.", "Spins are parallel out to 2.48 Å, and opposed in all of the Fe–Fe pairs at 4.13 Å and in 5/6 at 4.81 Å.", "This is the lowest state found from ten collinear starts. The list's distances and energies, per Fe, are from rougher runs with fewer k-points, on the structure relaxed from parallel spins. With the two compared states relaxed and with the full k-points, this state lies 16.1 meV per Fe below parallel spins. The order that is lowest in the list ends 7.7 meV per Fe above this one. The list leaves out further states, from +30 up.", "In its magnetic order, a distortion strains the crystal by up to 0.2% and shifts atoms by up to 0.01 Å, which is averaged out in the structure that is given."]}}